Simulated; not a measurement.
{"formula": "C6H16F2N4O2", "space_group": "P1", "property": "spin–orbit splittings at the band edges", "method": {"name": "r²SCAN with spin–orbit coupling", "program": "dft", "known_error": "In our tests on 11 semiconductors with no atom heavier than tellurium, r²SCAN's split-off energies were typically 5% under the measured ones (in Carrier and Wei, arXiv:cond-mat/0403409), while its gaps are usually too narrow, and its spin splittings have had only one test against measurement (Sakano et al., arXiv:1205.3005)."}, "notes": ["The bands, and so the gap, were made self-consistent with spin–orbit coupling, with no atom moved.", "Coordinates of k are in the reciprocal axes of the conventional cell.", "The remaining notes are on the crystal's structure and ground state.", "In a crystal of molecules, the gap in r²SCAN+rVV10 was typically 35 to 45% narrower than by G₀W₀ in our tests."], "structure": {"cell": {"a": 5.098, "b": 8.993, "c": 10.517, "alpha": 90.94, "beta": 104.73, "gamma": 94.01}, "sites": [["C", "1a", 0, 0, 0], ["C", "1a", -0.0012, 0.0071, 0.856], ["C", "1a", 0.085, 0.6292, 0.4538], ["C", "1a", 0.1082, 0.5076, 0.2446], ["C", "1a", 0.1248, 0.5143, 0.677], ["C", "1a", 0.1849, 0.652, 0.6026], ["C", "1a", 0.2182, 0.4099, 0.0487], ["C", "1a", 0.2204, 0.5112, 0.3929], ["C", "1a", 0.3119, 0.9137, 0.1982], ["C", "1a", 0.7663, 0.094, 0.7813], ["C", "1a", 0.806, 0.1487, 0.6507], ["C", "1a", 0.8611, 0.0223, 0.5633], ["H", "1a", 0.0302, 0.1133, 0.043], ["H", "1a", 0.032, 0.0511, 0.2361], ["H", "1a", 0.0814, 0.7437, 0.6321], ["H", "1a", 0.1172, 0.6214, 0.2101], ["H", "1a", 0.112, 0.737, 0.41], ["H", "1a", 0.1937, 0.0604, 0.8485], ["H", "1a", 0.18, 0.4016, 0.4305], ["H", "1a", 0.2529, 0.9832, 0.3732], ["H", "1a", 0.3171, 0.858, 0.0107], ["H", "1a", 0.3661, 0.3502, 0.8961], ["H", "1a", 0.424, 0.3683, 0.2369], ["H", "1a", 0.4412, 0.5364, 0.4173], ["H", "1a", 0.384, 0.145, 0.5706], ["H", "1a", 0.5263, 0.2777, 0.0489], ["H", "1a", 0.5146, 0.7355, 0.7437], ["H", "1a", 0.5341, 0.7861, 0.5922], ["H", "1a", 0.5306, 0.3117, 0.6347], ["H", "1a", 0.6122, 0.8533, 0.35], ["H", "1a", 0.6042, 0.6116, 0.6457], ["H", "1a", 0.5773, 0.2525, 0.4899], ["H", "1a", 0.5675, 0.7124, 0.9728], ["H", "1a", 0.6046, 0.7733, 0.1935], ["H", "1a", 0.5736, 0.0253, 0.764], ["H", "1a", 0.7236, 0.2249, 0.2728], ["H", "1a", 0.7485, 0.1926, 0.8405], ["H", "1a", 0.8041, 0.9511, 0.0104], ["H", "1a", 0.8658, 0.5993, 0.4307], ["H", "1a", 0.8992, 0.544, 0.0142], ["H", "1a", 0.8944, 0.4652, 0.2193], ["H", "1a", 0.974, 0.2344, 0.6678], ["H", "1a", 0.9748, 0.4714, 0.874], ["H", "1a", 0.9838, 0.8941, 0.813], ["O", "1a", 0.0968, 0.0161, 0.5501], ["O", "1a", 0.3147, 0.433, 0.7224], ["O", "1a", 0.6611, 0.9299, 0.5131], ["O", "1a", 0.8843, 0.4931, 0.6874], ["N", "1a", 0.0165, 0.48, 0.974], ["N", "1a", 0.1958, 0.9926, 0.2744], ["N", "1a", 0.2198, 0.9135, 0.068], ["N", "1a", 0.2625, 0.4166, 0.179], ["N", "1a", 0.3692, 0.3285, 0.9913], ["N", "1a", 0.4803, 0.6986, 0.6461], ["N", "1a", 0.5164, 0.8314, 0.253], ["N", "1a", 0.5555, 0.2189, 0.5814], ["F", "1a", 0.4494, 0.7788, 0.8822], ["F", "1a", 0.6852, 0.2985, 0.3633], ["F", "1a", 0.6719, 0.6608, 0.0622], ["F", "1a", 0.7462, 0.17, 0.1858]], "relaxed_in": "r²SCAN+rVV10", "starting_structure": "a measured one from the Crystallography Open Database"}, "values": {"r²SCAN_gap_without_the_coupling_eV": 5.58, "r²SCAN_gap_with_the_coupling_eV": 5.58, "valence_top_at": "near k = (0.37, 0.12, −0.58)", "conduction_bottom_at": "near k = (0.42, 0, 0.25)", "valence_spin_splitting_meV": 1, "conduction_spin_splitting_meV": 0}, "ground_state": {"method": "r²SCAN+rVV10", "program": "dft", "energy_above_hull_meV_per_atom": 102, "magnetic_order": "none"}, "notes_on_the_results": {"notes": ["Without the coupling, neither edge is a threefold level that lies clear of the other bands, so no split-off energy is given.", "Spins at the valence edge: the band's two branches lie within 1 meV of each other. The edge lies 0.194 Å⁻¹ from the zone-boundary point k = (0.5, 0, −0.5), where time reversal makes them meet, and 2.5 meV higher than the band there. That is more than the splitting, so the edge has been moved by something else, and no linear coefficient describes it.", "Spins at the conduction edge: the band's two branches lie within 1 meV of each other. The edge lies 0.164 Å⁻¹ from the zone-boundary point k = (0.5, 0, 0), where time reversal makes them meet, and 1.0 meV lower than the band there. That is more than the splitting, so the edge has been moved by something else, and no linear coefficient describes it."]}, "run_times": {"this_property": ["r²SCAN single point, 2 runs (60 atoms): 16 s (24 k-points) and 44 s (96 k-points) on 16 vCPUs (Intel Xeon).", "r²SCAN single point with band energies, 2 runs (60 atoms, 24 k-points): 53 s (bands at 62 k-points) and 63 s (bands at 113 k-points) on 16 vCPUs (Intel Xeon).", "r²SCAN+SOC single point with band energies (60 atoms, 24 k-points, with a search for the band edges over many further k-points): 3.3 min on 16 vCPUs (Intel Xeon).", "Together these used 1.7 vCPU-hours."]}}